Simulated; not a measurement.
{"formula": "ReP3", "space_group": "Pnma", "property": "effective masses", "method": {"name": "r²SCAN without spin–orbit coupling or phonons, as the bare bands' conductivity masses, averaged over each edge's carriers at 300 K", "program": "The DFT code and BoltzTraP2 26.3.1", "known_error": "In our tests against HSE06 with spin–orbit coupling, r²SCAN's mean masses were 8% off for the electrons of 12 semiconductors and 13% off for the holes of nine, which were mostly too light."}, "notes": ["A carrier's mass is the harmonic mean over directions.", "The distance to the next band is the least at one k-point, among the states within 0.1 eV of the edge.", "Spin–orbit coupling on its heavy atoms can change the masses markedly.", "The remaining notes are on the crystal's structure and ground state.", "The ground state's two gaps alone don't show whether spin–orbit coupling has inverted the bands.", "With spin–orbit coupling a gap in r²SCAN is usually too narrow, unless the bands are inverted, so it needn't be nearer the real one than the gap without."], "caution": "The crystal's structure or ground state is in some doubt; see the notes after the results.", "values": {"electron_mass_mₑ": 0.58, "electron_masses_by_direction_mₑ": {"along a": 0.33, "along c": 0.78, "along b": 1.2}, "electron_density_of_states_mass_mₑ": 1.1, "effective_density_of_conduction_states_at_300_K_per_cm3": 2.8e+19, "conduction_bottom_at": "Γ", "distance_to_the_next_conduction_band_eV": 0.08, "hole_mass_mₑ": 0.56, "hole_masses_by_direction_mₑ": {"along a": 0.39, "along c": 0.64, "along b": 0.84}, "hole_density_of_states_mass_mₑ": 0.58, "effective_density_of_valence_states_at_300_K_per_cm3": 1.1e+19, "valence_top_at": "Γ", "distance_to_the_next_valence_band_eV": 0.0}, "structure": {"cell": {"a": 15.386, "b": 3.147, "c": 5.13}, "sites": [["Re", "4c", 0.1502, 0.25, 0.1505], ["P", "4c", 0.0129, 0.25, 0.3536], ["P", "4c", 0.2934, 0.25, 0.9789], ["P", "4c", 0.3821, 0.25, 0.323]], "relaxed_in": "r²SCAN", "starting_structure": "a calculated one from the Materials Project"}, "ground_state": {"method": "r²SCAN", "program": "dft", "energy_above_hull_meV_per_atom": 13, "magnetic_order": "none"}, "notes_on_the_results": {"notes": ["The remaining notes are on the crystal's structure and ground state.", "In r²SCAN, a gap as narrow as this crystal's is often half the real one, or less."]}, "run_times": {"this_property": ["r²SCAN single point with band energies, 3 runs (16 atoms, 100 k-points): from 10 s (bands at 1 k-point) to 42 s (bands at 320 k-points) on 4 vCPUs (Intel Xeon), summing to 79 s.", "r²SCAN single point with band energies, 2 runs (16 atoms, 100 k-points): 8 s (bands at 193 k-points) and 17 s (bands at 256 k-points) on 16 vCPUs (AMD EPYC).", "r²SCAN single point with band energies, 2 runs (16 atoms, 100 k-points): 3 s (bands at 226 k-points) and 3 s (bands at 320 k-points) on one H100 GPU.", "BoltzTraP2, band interpolation and Boltzmann transport (16 atoms, 8 bands, 694 irreducible k-points): 23 s on 4 vCPUs (AMD EPYC).", "Together these used 13 vCPU-minutes and 6 s of an H100."]}}